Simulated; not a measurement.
{"formula": "YbReSi2O7", "space_group": "C2", "property": "relaxed structure and formation energy", "method": {"name": "r²SCAN", "program": "dft", "known_error": "On oxides and halides in our tests, it missed measured formation enthalpies by 0.07 eV per atom and volumes by 1% on average. Its competing phases and elements may have used any of our builds. Put on one zero, their energies agreed within 0.13 meV per atom in nine of ten, but about one magnetic run in fifty ended in another state."}, "notes": ["A learned potential took the relaxation's first steps, and DFT finished it. No distortion of lower symmetry was looked for, except any that an order of spins or orbitals brings, so the crystal may be unstable against one.", "The values with spin–orbit coupling rest on a further run, with no atom moved and the spins started along c. All the others leave it out.", "The hull is built from a list of measured and predicted phases of these elements, in the same method. Most of those were relaxed by a learned potential and then loosely by DFT, which in a few left the potential's cell as it was.", "In our tests the cohesive energies of 22 transition metals missed by 0.4 eV per atom on average, and a compound carries its elements' errors in proportion.", "A label such as O1 counts that element's sites, in the structure's order.", "The formation energy is relative to fcc Yb, hcp Re, diamond Si and O₂ molecules.", "Our list of phases has no other structure of this formula, so none was compared.", "r²SCAN binds trivalent Yb too weakly, by about 0.6 eV for each Yb atom beyond its usual error, and divalent YbCl₂ by 0.4, in our tests against measurement. It also puts Yb's filled 4f levels too high, which narrows the gap of a compound of divalent Yb or closes it.", "Its gap is called direct or indirect in the zone of the magnetic cell, which is twice as large as the crystal's primitive cell and folds its bands.", "Its two gaps alone don't show whether spin–orbit coupling has inverted the bands.", "Beside the open 4f shell of trivalent Ce, Eu or Yb, the gap in r²SCAN usually opens at the 4f levels, and was 4 to 8 times too narrow in our tests on five oxides.", "With spin–orbit coupling a gap in r²SCAN is usually too narrow, unless the bands are inverted, so it needn't be nearer the real one than the gap without.", "The magnetic orders were compared without spin–orbit coupling, which is strong on Re, and can change which is lowest.", "r²SCAN can choose the wrong magnetic order, or give one to a crystal that really has none."], "values": {"formation_energy_eV_per_atom": -2.654, "energy_above_hull_meV_per_atom": 153, "cohesive_energy_eV_per_atom": 6.18, "band_gap_eV": 0.28, "gap_is_direct": false, "least_direct_gap_eV": 0.32, "density_g_per_cm3": 6.69, "volume_Å3_per_atom": 11.9, "magnetic_order": "antiferromagnetic", "kind_of_order_is_decided_in_this_method": true, "net_moment_μB_per_formula_unit": 0.0, "formation_energy_with_spin_orbit_eV_per_atom": -2.651, "band_gap_with_spin_orbit_eV": 0.12, "dimensions_of_bonding": 3, "is_polar": true, "nearest_neighbours_Å": {"Si–O": 1.62, "Re–O": 2.02, "Yb–O": 2.23}, "neighbours": {"Yb": "8 O (4 at 2.23 to 2.25, 2 at 2.57 and 2 at 3.00 Å)", "Re": "6 O (2 at 2.02, 2 at 2.06 and 2 at 2.09 Å) [ReO₆ octahedron, angles 82 to 106°]", "Si": "4 O (2 at 1.62, 1 at 1.63 and 1 at 1.64 Å) [SiO₄ tetrahedron, angles 102 to 114°]", "O1": "2 Si at 1.64 Å (142° apart) and 2 Yb at 3.00 Å", "O2 and O4": "1 Si at 1.62 to 1.63 Å, 1 Re at 2.02 to 2.06 Å and 1 Yb at 2.23 to 2.25 Å", "O3": "1 Si at 1.62 Å, 1 Re at 2.09 Å (Si–O–Re 147°) and 1 Yb at 2.57 Å"}, "shortest_distances_of_other_pairs_Å": {"Si–Si": 3.11, "Yb–Re": 3.22, "Yb–Si": 3.27, "Re–Si": 3.31}, "lowest_mixture_of_other_formulas": [{"formula": "Yb2Si2O7", "space_group": "C2/m", "share_of_atoms": 0.5, "formation_energy_eV_per_atom": -3.295, "structure_is_from": "the Materials Project"}, {"formula": "SiO2", "space_group": "P3_221", "share_of_atoms": 0.273, "formation_energy_eV_per_atom": -3.021, "structure_is_from": "the Materials Project"}, {"formula": "ReO2", "space_group": "Pbcn", "share_of_atoms": 0.204, "formation_energy_eV_per_atom": -1.644, "structure_is_from": "the Materials Project"}, {"formula": "Re", "share_of_atoms": 0.023}], "energy_above_that_mixture_meV_per_atom": 153}, "structure": {"cell": {"a": 6.786, "b": 8.448, "c": 4.647, "beta": 100.6}, "sites": [["Yb", "2a", 0, 0, 0], ["Re", "2a", 0, 0.6189, 0], ["Si", "4c", 0.2118, 0.2872, 0.4167], ["O", "2b", 0, 0.2245, 0.5], ["O", "4c", 0.1285, 0.7961, 0.2778], ["O", "4c", 0.1924, 0.4522, 0.2381], ["O", "4c", 0.2325, 0.6428, 0.7872]], "relaxed_in": "r²SCAN", "before_relaxation": {"source": "a calculated one from the Open Quantum Materials Database", "space_group": "C2", "cell": {"a": 6.769, "b": 8.424, "c": 4.606, "beta": 100.98}, "sites": [["Yb", "2a", 0, 0, 0], ["Re", "2a", 0, 0.6083, 0], ["Si", "4c", 0.2136, 0.2787, 0.4211], ["O", "2b", 0, 0.2131, 0.5], ["O", "4c", 0.1258, 0.7895, 0.2677], ["O", "4c", 0.19, 0.4449, 0.2379], ["O", "4c", 0.2291, 0.6331, 0.7829]]}}, "notes_on_the_results": {"notes": ["Through its 8 O, Yb shares edges with 3 Re and 2 Si, and corners with 2 Yb and 6 Si. Through its 6 O, Re shares edges with 3 Yb, and corners with 6 Si. Through its 4 O, Si shares an edge with 1 Yb, and corners with 3 Yb, 3 Re and 1 Si (Si–O–Si 142°)."]}, "run_times": {"relaxation_and_ground_state": ["The learned potential PET-MAD, first guess at the structure, which DFT may not use (11 atoms): 21 s on 4 vCPUs (AMD EPYC).", "r²SCAN single point, 5 runs (11 atoms): from 11 s (96 k-points, light settings) to 31 s (96 k-points, spin-polarised, light settings) on 4 vCPUs (Intel Xeon), summing to 1.8 min.", "r²SCAN single point, 8 runs (spin-polarised): from 9 s (22 atoms, 48 k-points, light settings) to 35 s (11 atoms, 384 k-points) on 16 vCPUs (Intel Xeon), summing to 2.6 min.", "r²SCAN relaxation (11 atoms, 144 k-points, spin-polarised, 7 steps): 27 s on 16 vCPUs (Intel Xeon).", "r²SCAN single point (11 atoms, 96 k-points, spin-polarised, light settings): 3.0 min on 4 vCPUs (Intel Xeon).", "r²SCAN single point, 5 runs (22 atoms, 48 k-points, spin-polarised, light settings): 45 to 94 s each on 16 vCPUs, summing to 6.0 min.", "r²SCAN single point with band energies, 3 runs (22 atoms, spin-polarised): from 19 s (45 k-points, bands at 9 k-points) to 1.7 min (180 k-points, bands at 168 k-points) on 16 vCPUs (Intel Xeon), summing to 2.9 min.", "r²SCAN+SOC single point with band energies, 2 runs (22 atoms, 45 k-points): 34 s (bands at 9 k-points) and 42 s (with a search for the band edges over many further k-points) on 16 vCPUs (Intel Xeon).", "Together these used 3.9 vCPU-hours."]}}